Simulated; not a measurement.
{"material": "amorphous SiO₂/largely crystalline HfO₂ with an oxide layer of 50% Ag and 50% Sr, at 10.9×10¹⁴ cations/cm²", "family": "thinner and thicker dipole layers between amorphous silica and largely crystalline hafnia", "design": {"dopant": "Ag", "codopant": "Sr", "share": 50, "cations": 12}, "added_cations_1e14_per_cm2": {"Ag": 5.44, "Sr": 5.44}, "method": "Learned potentials made this structure. NEP89 quenched the two films, and PET-MAD relaxed them, and then, with every mass set to 25 u, melted the middle of the stack at 5000 K, held it at 3200 K for 4.5 ps, cooled it to 1400 K in 9 ps and then to 100 K, and relaxed it. r²SCAN at 500 eV (PAW, Γ point, dipole correction) then relaxed it for up to 12 steps, towards 0.12 eV/Å. Atoms tagged 0 stayed where the potentials put them, and those tagged 2 moved as one body. The undoped stacks' and crystalline oxides' values were calculated beforehand in the DFT code, with the same PAW files. A threshold shift is the vacuum step of a blank, which is the same stack with a layer of HfO₂, less this stack's. The blank's layer has as many cations as this one. What HSE06 adds to the blank is taken from a blank with eight. No cell was tested for whether bonds still join the silica to the hafnia.", "check_against_measurements": "At this dose the method failed its check. With La, Al and Y, mean shifts from the blank were 0.37 V off, where predicting no shift gives 0.29, though the three came out in the measured order. From the stack with no layer, which wasn't the check's zero, they were 0.20 V off. The measured values were interpolated or scaled from other doses, and the other elements and quantities are unchecked at this one. No measured shift was compared for Ag. Measured with Sr alone, in other stacks: the most negative of five caps of unknown dose (Kirsch et al., Applied Physics Letters, 2008), whose shifts were 0.25 to 0.6 V in size (Sivasubramani et al., VLSI Symposium 2007).", "limits": "There is no silicon channel, gate metal or fixed charge, and the layer was put at the interface by hand. The potentials have no explicit long-range electrostatics. PET-MAD's energies favour large dipoles more than r²SCAN's do, so it probably exaggerates differences between layers. The slab's free faces can set its gap. The melt's height is fixed by an assumed volume for each oxide, which the added thickness mostly repeats.", "note": "This is one small glass. Its step scatters from glass to glass by 0.6 to 1.2 V, depending on the layer, so only the mean of many is a prediction. A state's shares are as the DFT code divides it among the atoms, and another division would give other shares.", "zero_of_the_shifts": "The blank only adds HfO₂ to HfO₂, which should shift nothing, yet its vacuum step lies 0.41 ± 0.05 V from that of the stack with no layer, for an unknown cause. So the zero of these shifts is unsure by about that much, and those from the blank were mostly more negative than the measured ones.", "threshold_shift_of_all_cells_V": {"mean": -1.502, "standard_error": 0.084, "cells": 121, "mean_from_the_stack_with_no_layer": -1.075}, "r2SCAN": {"vacuum_step_hafnia_less_silica_eV": 0.253, "slab_gap_eV": 2.396, "highest_filled_state_shares": {"O": 0.52, "Si": 0.0, "Hf": 0.02, "Ag": 0.45, "Sr": 0.01}, "lowest_empty_state_shares": {"O": 0.5, "Si": 0.07, "Hf": 0.02, "Ag": 0.37, "Sr": 0.04}, "threshold_shift_V": -1.778, "largest_force_left_eV_per_angstrom": 0.089, "dopants": {"Ag": {"effective_coordination_number": 2.68, "oxygen_bond_angstrom": 2.255, "share_of_its_oxygens_on_Si": 0.56, "share_of_its_oxygens_on_Hf": 0.5}, "Sr": {"effective_coordination_number": 4.85, "oxygen_bond_angstrom": 2.483, "share_of_its_oxygens_on_Si": 0.48, "share_of_its_oxygens_on_Hf": 0.57}}, "Si_O_Si_bridges": 43, "oxygens_on_one_Si": 10, "O_O_bonds": 0}, "structure_from_the_learned_potentials": {"cell_angstrom": [10.5, 10.5, 30.0], "elements": "O O Si Si O O O O O Si O O O Si Si Si O O Si O Si O O Si O Si O Si O O O O O O O Si Si O Si O Si Si Si O O O Si Si O Si O O O O Si O O Si O O O O O O Si O O O O O Si O Hf O O O O Hf Hf Hf O O O O O Hf O Hf O Hf O O O O Hf Hf O O Hf O O O Hf Hf Hf O O O O Hf O O Hf O O Hf Hf O O O O O O O O Hf O Hf O O O O Hf O O O Hf Hf O Hf O O Hf O Ag Sr Sr O Sr Ag O O Sr O Ag O Ag Sr Ag Ag O Sr O O O", "tags": "010111000101001111101011001110110110000000100001010000011011101101010011221212221111212121112222121211121222112221121122122111121112122122211212111111111111111111111", "positions_angstrom": [[4.548, 9.423, 6.299], [9.931, 3.534, 9.325], [1.286, 8.733, 8.908], [0.825, 2.738, 9.629], [6.095, 5.429, 15.112], [4.923, 3.969, 9.376], [8.358, 1.677, 8.469], [8.595, 7.397, 7.763], [8.01, 4.345, 7.574], [4.969, 5.442, 10.003], [7.079, 8.586, 5.81], [0.895, 1.851, 10.974], [4.397, 6.359, 8.686], [4.321, 5.8, 7.19], [5.978, 0.239, 11.219], [5.406, 1.853, 13.733], [9.0, 8.569, 10.069], [9.507, 10.419, 20.003], [7.747, 5.611, 11.136], [0.946, 1.65, 8.451], [9.368, 7.269, 9.206], [2.76, 8.645, 8.221], [6.209, 1.14, 9.85], [6.244, 7.069, 15.277], [8.089, 6.135, 5.583], [7.242, 4.876, 6.23], [4.606, 9.935, 11.21], [3.633, 3.019, 9.638], [3.72, 2.643, 11.213], [6.336, 0.711, 5.327], [6.219, 1.264, 12.436], [5.128, 7.923, 14.523], [6.229, 2.314, 7.367], [5.108, 3.418, 13.252], [2.582, 4.127, 13.291], [0.662, 1.818, 6.841], [0.393, 9.435, 6.234], [3.767, 2.085, 8.301], [6.037, 2.273, 5.769], [2.039, 2.406, 6.265], [8.977, 3.139, 8.038], [6.831, 1.205, 8.367], [0.8, 0.245, 11.374], [0.237, 0.528, 5.934], [6.647, 10.227, 7.746], [4.456, 2.57, 5.628], [3.451, 2.866, 6.884], [8.731, 9.295, 11.474], [1.895, 8.942, 5.792], [3.844, 3.885, 12.335], [9.952, 2.892, 6.756], [6.951, 3.549, 5.258], [3.434, 4.455, 7.166], [9.718, 8.455, 5.64], [8.378, 7.651, 6.175], [7.726, 7.609, 14.856], [2.13, 3.702, 9.554], [3.227, 8.516, 6.647], [9.636, 0.156, 11.424], [4.162, 5.281, 11.422], [7.182, 9.667, 11.41], [3.613, 6.975, 6.319], [7.842, 4.164, 11.763], [6.44, 5.988, 10.199], [6.135, 9.835, 6.249], [8.956, 5.994, 10.095], [0.512, 7.299, 9.085], [7.539, 6.682, 12.349], [0.296, 9.447, 7.847], [5.799, 5.492, 6.624], [8.568, 7.188, 13.518], [1.352, 9.647, 10.253], [1.428, 0.274, 23.213], [5.262, 9.028, 22.734], [6.186, 1.963, 19.092], [0.059, 0.277, 24.686], [1.34, 7.258, 21.16], [9.264, 2.023, 24.313], [1.427, 7.274, 23.212], [9.264, 9.022, 24.316], [9.787, 7.586, 19.743], [8.757, 5.113, 19.841], [4.002, 0.117, 20.235], [1.139, 2.107, 18.886], [5.308, 7.277, 24.692], [0.51, 9.003, 20.446], [8.119, 0.273, 24.741], [4.97, 5.731, 20.651], [2.539, 2.024, 22.929], [0.024, 5.801, 20.454], [3.606, 2.277, 18.991], [4.437, 0.406, 17.28], [0.06, 7.276, 24.686], [8.119, 3.774, 24.74], [4.012, 9.022, 24.317], [6.676, 7.274, 23.218], [4.044, 7.414, 20.168], [0.012, 5.529, 22.728], [2.694, 0.549, 18.334], [7.787, 2.024, 22.929], [3.595, 5.153, 18.147], [1.022, 5.313, 18.843], [7.438, 3.752, 19.379], [1.427, 3.774, 23.212], [5.195, 9.01, 20.617], [8.119, 7.273, 24.742], [5.308, 0.276, 24.69], [7.788, 5.525, 22.928], [7.065, 3.681, 17.319], [4.859, 1.987, 20.614], [7.79, 9.023, 22.93], [5.308, 3.776, 24.692], [4.011, 5.523, 24.318], [3.79, 4.014, 20.78], [0.996, 3.743, 20.988], [4.012, 2.022, 24.318], [5.898, 1.755, 16.891], [2.153, 7.39, 14.932], [0.013, 9.028, 22.729], [5.261, 5.528, 22.734], [4.594, 3.217, 16.473], [0.059, 3.775, 24.684], [2.867, 3.774, 24.74], [6.417, 7.221, 21.122], [1.28, 0.359, 21.138], [0.061, 1.854, 20.58], [6.378, 3.681, 21.093], [6.677, 0.273, 23.218], [6.445, 0.395, 21.132], [8.83, 2.292, 19.596], [6.079, 5.326, 19.024], [2.867, 0.273, 24.74], [5.353, 4.916, 17.079], [0.012, 2.029, 22.727], [2.541, 9.024, 22.926], [1.758, 9.314, 18.928], [9.264, 5.524, 24.314], [6.676, 3.774, 23.218], [5.261, 2.029, 22.734], [2.418, 3.89, 19.291], [1.592, 0.574, 16.633], [2.866, 7.273, 24.739], [7.637, 0.395, 19.376], [2.539, 5.524, 22.927], [2.524, 7.246, 18.232], [3.514, 9.218, 13.306], [8.044, 3.929, 14.29], [6.538, 9.22, 19.152], [0.94, 5.3, 14.954], [3.799, 5.979, 14.316], [9.512, 5.988, 13.924], [6.512, 1.906, 14.93], [9.918, 1.772, 17.04], [1.484, 0.025, 12.771], [4.77, 8.433, 9.703], [6.019, 7.066, 16.912], [1.842, 9.067, 16.003], [1.834, 1.844, 14.388], [8.527, 2.187, 11.31], [4.568, 8.81, 16.874], [10.306, 3.14, 15.199], [7.682, 7.185, 18.798], [4.106, 1.002, 14.058], [7.688, 0.725, 17.408], [9.211, 8.521, 12.812]]}, "structure_after_r2SCAN": {"cell_angstrom": [10.5, 10.5, 30.0], "elements": "O O Si Si O O O O O Si O O O Si Si Si O O Si O Si O O Si O Si O Si O O O O O O O Si Si O Si O Si Si Si O O O Si Si O Si O O O O Si O O Si O O O O O O Si O O O O O Si O Hf O O O O Hf Hf Hf O O O O O Hf O Hf O Hf O O O O Hf Hf O O Hf O O O Hf Hf Hf O O O O Hf O O Hf O O Hf Hf O O O O O O O O Hf O Hf O O O O Hf O O O Hf Hf O Hf O O Hf O Ag Sr Sr O Sr Ag O O Sr O Ag O Ag Sr Ag Ag O Sr O O O", "tags": "010111000101001111101011001110110110000000100001010000011011101101010011221212221111212121112222121211121222112221121122122111121112122122211212111111111111111111111", "positions_angstrom": [[4.548, 9.423, 6.299], [9.935, 3.556, 9.306], [1.286, 8.733, 8.908], [0.84, 2.783, 9.595], [6.035, 5.889, 14.898], [4.946, 3.987, 9.367], [8.358, 1.677, 8.469], [8.595, 7.397, 7.763], [8.01, 4.345, 7.574], [4.984, 5.463, 9.99], [7.079, 8.586, 5.81], [0.948, 1.92, 10.945], [4.397, 6.359, 8.686], [4.321, 5.8, 7.19], [5.972, 0.324, 11.207], [5.396, 2.07, 13.655], [8.969, 8.634, 9.984], [9.499, 11.0, 19.804], [7.774, 5.685, 11.162], [0.946, 1.65, 8.451], [9.369, 7.296, 9.201], [2.76, 8.645, 8.221], [6.192, 1.203, 9.831], [6.313, 7.52, 15.097], [8.089, 6.135, 5.583], [7.242, 4.876, 6.23], [4.604, 10.014, 11.147], [3.637, 3.056, 9.624], [3.676, 2.741, 11.206], [6.336, 0.711, 5.327], [6.195, 1.37, 12.4], [5.317, 8.469, 14.318], [6.229, 2.314, 7.367], [5.14, 3.625, 13.127], [2.557, 4.28, 13.245], [0.662, 1.818, 6.841], [0.393, 9.435, 6.234], [3.767, 2.085, 8.301], [6.037, 2.273, 5.769], [2.039, 2.406, 6.265], [8.977, 3.139, 8.038], [6.831, 1.205, 8.367], [0.781, 0.318, 11.322], [0.237, 0.528, 5.934], [6.647, 10.227, 7.746], [4.456, 2.57, 5.628], [3.451, 2.866, 6.884], [8.736, 9.403, 11.371], [1.895, 8.942, 5.792], [3.803, 4.023, 12.299], [9.952, 2.892, 6.756], [6.951, 3.549, 5.258], [3.434, 4.455, 7.166], [9.718, 8.455, 5.64], [8.378, 7.651, 6.175], [7.866, 7.882, 14.757], [2.137, 3.747, 9.472], [3.227, 8.516, 6.647], [9.618, 0.276, 11.257], [4.096, 5.39, 11.346], [7.189, 9.766, 11.379], [3.613, 6.975, 6.319], [7.89, 4.254, 11.819], [6.45, 6.004, 10.226], [6.135, 9.835, 6.249], [8.968, 6.031, 10.095], [0.512, 7.299, 9.085], [7.621, 6.812, 12.321], [0.296, 9.447, 7.847], [5.799, 5.492, 6.624], [8.684, 7.365, 13.447], [1.349, 9.674, 10.24], [1.378, 0.871, 23.062], [5.213, 9.625, 22.583], [6.157, 2.531, 18.948], [0.01, 0.874, 24.535], [1.297, 7.831, 21.011], [9.215, 2.62, 24.162], [1.378, 7.871, 23.061], [9.215, 9.619, 24.165], [9.749, 8.161, 19.587], [8.715, 5.689, 19.669], [3.969, 0.686, 20.102], [1.112, 2.649, 18.716], [5.258, 7.874, 24.541], [0.472, 9.571, 20.308], [8.07, 0.87, 24.59], [4.973, 6.285, 20.52], [2.49, 2.621, 22.778], [-0.013, 6.378, 20.294], [3.585, 2.827, 18.839], [4.429, 0.878, 17.195], [0.011, 7.873, 24.535], [8.07, 4.371, 24.589], [3.962, 9.619, 24.166], [6.627, 7.871, 23.067], [4.029, 7.954, 20.012], [-0.037, 6.126, 22.578], [2.689, 1.059, 18.234], [7.738, 2.621, 22.778], [3.494, 5.601, 17.82], [0.988, 5.89, 18.686], [7.409, 4.322, 19.2], [1.378, 4.371, 23.061], [5.144, 9.567, 20.471], [8.069, 7.87, 24.592], [5.258, 0.872, 24.539], [7.739, 6.122, 22.778], [7.062, 4.206, 17.136], [4.824, 2.568, 20.464], [7.741, 9.62, 22.779], [5.259, 4.372, 24.541], [3.962, 6.12, 24.167], [3.741, 4.621, 20.584], [0.962, 4.319, 20.822], [3.963, 2.619, 24.168], [5.866, 2.226, 16.792], [2.206, 7.686, 14.775], [-0.036, 9.625, 22.578], [5.212, 6.125, 22.584], [4.624, 3.684, 16.256], [0.01, 4.372, 24.533], [2.818, 4.372, 24.589], [6.394, 7.802, 20.968], [1.238, 0.946, 20.986], [0.034, 2.442, 20.428], [6.339, 4.29, 20.928], [6.627, 0.87, 23.067], [6.396, 0.983, 20.99], [8.774, 2.857, 19.508], [5.997, 5.858, 18.835], [2.818, 0.87, 24.59], [5.314, 5.406, 16.888], [-0.037, 2.626, 22.576], [2.491, 9.621, 22.775], [1.76, 9.83, 18.826], [9.214, 6.12, 24.163], [6.626, 4.371, 23.067], [5.212, 2.626, 22.583], [2.375, 4.436, 19.106], [1.611, 0.934, 16.514], [2.817, 7.87, 24.588], [7.604, 0.955, 19.275], [2.49, 6.121, 22.776], [2.549, 7.755, 18.089], [3.471, 9.468, 13.264], [8.06, 4.221, 14.373], [6.498, 9.785, 19.029], [1.05, 5.532, 14.981], [3.859, 6.363, 14.302], [9.632, 6.188, 13.882], [6.504, 2.172, 14.839], [9.938, 2.032, 16.948], [1.386, 0.122, 12.751], [4.752, 8.432, 9.751], [6.063, 7.534, 16.723], [1.877, 9.389, 15.904], [1.741, 2.074, 14.247], [8.56, 2.279, 11.453], [4.63, 9.284, 16.747], [10.299, 3.417, 15.131], [7.641, 7.748, 18.654], [4.054, 1.286, 13.977], [7.658, 1.224, 17.309], [9.32, 8.661, 12.675]]}, "run_times": ["melt and quench of 2 cells with the learned potential PET-MAD, 64 runs (165 atoms): 2,866 to 7,043 s each on 4 vCPUs (AMD EPYC, Intel Xeon).", "r²SCAN relaxation, 124 runs (165 atoms): 115 to 1,288 s each on 16 vCPUs (AMD EPYC, Intel Xeon).", "HSE06 single point, 4 runs (165 atoms): 513 to 999 s each on 16 vCPUs (AMD EPYC, Intel Xeon)."]}